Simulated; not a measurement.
{"formula": "CaGa2O4", "space_group": "Pna2_1", "property": "relaxed structure and ground state", "method": {"name": "LDA", "program": "dft", "in_general": "The crystal is relaxed with density functional theory in a plane-wave PAW code, using LDA, the local density approximation, with spin. DFT starts from a learned potential's guess (PET-MAD or PET-OMat) where that lies near the starting structure, and from the starting structure too where the guess goes far. A few collinear magnetic orders are tried wherever a moment survives, and the relaxation keeps the starting symmetry unless such an order lowers it. All this is at 0 K, for perfectly ordered crystals, without zero-point energy, spin–orbit coupling, a Hubbard U or long-range dispersion forces.", "caveats": ["Its PAW files were made for PBE, and in tests two programs' LDA formation energies typically differed by 0.01 eV per atom, and by 0.02 in oxides."]}, "values": {"volume_Å3_per_atom": 12.43, "density_g_per_cm3": 4.65, "formation_energy_eV_per_atom": -2.536, "band_gap_eV": 3.2, "least_direct_gap_eV": 3.2, "magnetic_order": "none"}, "structure": {"cell": {"a": 10.21, "b": 7.571, "c": 9.004}, "sites": [["Ca", "4a", 0.1163, -0.0003, 0], ["Ca", "4a", 0.1786, 0.4907, 0.0502], ["Ga", "4a", 0.0931, 0.6868, 0.6736], ["Ga", "4a", 0.1178, 0.2812, 0.6753], ["Ga", "4a", 0.1274, 0.6913, 0.3464], ["Ga", "4a", 0.1524, 0.2364, 0.3476], ["O", "4a", 0.0304, 0.4747, 0.6092], ["O", "4a", 0.0447, 0.2412, 0.8582], ["O", "4a", 0.0481, 0.1684, 0.1945], ["O", "4a", 0.093, 0.1275, 0.5182], ["O", "4a", 0.1767, 0.6591, 0.8491], ["O", "4a", 0.1986, 0.4694, 0.3189], ["O", "4a", 0.2077, 0.7425, 0.5243], ["O", "4a", 0.2019, 0.7956, 0.1792]], "relaxed_in": "LDA", "starting_structure": "a measured one from the Crystallography Open Database", "before_relaxation": {"space_group": "Pna2_1", "cell": {"a": 10.189, "b": 7.725, "c": 9.032}, "sites": [["Ca", "4a", 0.114, 0.0009, 0], ["Ca", "4a", 0.1777, 0.4919, 0.0477], ["Ga", "4a", 0.094, 0.6867, 0.671], ["Ga", "4a", 0.1174, 0.2848, 0.6718], ["Ga", "4a", 0.1286, 0.6914, 0.3439], ["Ga", "4a", 0.1521, 0.2415, 0.3446], ["O", "4a", 0.031, 0.482, 0.6108], ["O", "4a", 0.045, 0.238, 0.8538], ["O", "4a", 0.048, 0.169, 0.1938], ["O", "4a", 0.094, 0.131, 0.5188], ["O", "4a", 0.179, 0.668, 0.8458], ["O", "4a", 0.196, 0.473, 0.3218], ["O", "4a", 0.202, 0.76, 0.5228], ["O", "4a", 0.203, 0.791, 0.1788]]}}, "measured": ["Measured at an unlisted temperature: a = 10.189 Å, b = 7.725 Å and c = 9.032 Å (Zeitschrift für anorganische und allgemeine Chemie, 1973; COD 2002270). The relaxed volume is 2.1% smaller. In the measured cell, the relaxed fractional coordinates put every atom within 0.15 Å of its measured place."], "notes_on_the_results": {"notes": ["Relaxed CaGa₂O₄: space group Pna2_1, 56 atoms in the primitive cell, 12.43 Å³ per atom, 4.65 g/cm³", "Neighbours: Ca1 has 7 O (6 at 2.28 to 2.58 and 1 at 2.98 Å) [1 more O at 3.46 Å]. Ca2 has 7 O at 2.21 to 2.90 Å [1 more O at 3.07 Å]. Ga1, Ga2, Ga3 and Ga4 have 4 O at 1.81 to 1.86 Å [GaO₄, with angles of 94 to 130°]. O1 and O3 have 2 Ga at 1.82 Å (112 to 116° apart) and 1 Ca at 2.21 to 2.28 Å. O2 and O5 have 2 Ga at 1.81 to 1.84 Å (107 to 114° apart) and 2 Ca (1 at 2.21 to 2.35 and 1 at 2.90 to 2.98 Å). O4 and O8 have 2 Ga at 1.85 to 1.86 Å (108 to 113° apart) and 2 Ca at 2.35 to 2.59 Å. O6 has 2 Ga at 1.84 and 1.85 Å (139° apart) and 2 Ca at 2.43 and 2.51 Å. O7 has 2 Ga at 1.83 and 1.84 Å (108° apart) and 2 Ca at 2.22 and 2.58 Å. The shortest Ga–Ga distance is 2.95 Å, Ca–Ga 3.11 Å and Ca–Ca 3.80 Å.", "Formation energy: −2.536 eV per atom, from fcc Ca (space group Fm-3m), α-Ga (space group Cmce) and O₂ molecules.", "Magnetism: no moments survive from a start with parallel spins.", "Band gap (LDA): 3.20 eV, direct, at Γ. The valence bands are as high at a point near k = (0, 0, 0.33), to within 0.01 eV. Here k is in the reciprocal axes of the conventional cell."]}, "run_times": {"this_calculation": ["The learned potential PET-MAD, first guess at the structure, which DFT may not use (56 atoms): 25 s on 4 vCPUs (AMD EPYC).", "LDA single point, 2 runs (56 atoms): 28 s (72 k-points) and 32 s (3×3×3 k-mesh, spin-polarised) on 16 vCPUs (AMD EPYC).", "LDA relaxation (56 atoms, 3×3×3 k-mesh, 5 steps): 24 s on 16 vCPUs (AMD EPYC).", "LDA single point with band energies, 2 runs (56 atoms, 3×3×3 k-mesh): 20 s (bands at 11 k-points) and 88 s (bands at 48 k-points) on 16 vCPUs (AMD EPYC).", "Together these used 53 vCPU-minutes."]}}